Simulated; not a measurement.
{"formula": "HfNiIrIn", "space_group": "F-43m", "property": "relaxed structure and formation energy", "method": {"name": "r²SCAN", "program": "dft", "known_error": "On magnetic metals in our tests, it missed measured formation enthalpies by 0.08 eV per atom and volumes by 2% on average. Its competing phases and elements may have used any of our builds. Put on one zero, their energies agreed within 0.13 meV per atom in nine of ten, but about one magnetic run in fifty ended in another state."}, "notes": ["A learned potential took the relaxation's first steps, and DFT finished it. No distortion of lower symmetry was looked for, except any that an order of spins or orbitals brings, so the crystal may be unstable against one.", "The values with spin–orbit coupling rest on a further run, with no atom moved and the spins started along c. All the others leave it out.", "The hull is built from a list of measured and predicted phases of these elements, in the same method. Most of those were relaxed by a learned potential and then loosely by DFT, which in a few left the potential's cell as it was.", "In our tests the cohesive energies of 22 transition metals missed by 0.4 eV per atom on average, and a compound carries its elements' errors in proportion.", "The states at the Fermi level are averaged over about 0.1 eV.", "The formation energy is relative to hcp Hf, ferromagnetic fcc Ni, fcc Ir and tetragonal In.", "Our list of phases has no other structure of this formula, so none was compared."], "caution": "Some of these results are doubtful; see the notes after them.", "values": {"formation_energy_eV_per_atom": -0.581, "energy_above_hull_meV_per_atom": 57, "cohesive_energy_eV_per_atom": 5.72, "band_gap_eV": 0.0, "states_at_fermi_level_per_eV_per_atom": 0.31, "unenhanced_sommerfeld_coefficient_mJ_per_K2_per_mol_of_atoms": 0.73, "density_g_per_cm3": 13.9, "volume_Å3_per_atom": 16.26, "magnetic_order": "antiferromagnetic", "kind_of_order_is_decided_in_this_method": true, "net_moment_μB_per_formula_unit": 0.0, "formation_energy_with_spin_orbit_eV_per_atom": -0.579, "band_gap_with_spin_orbit_eV": 0.0, "dimensions_of_bonding": 3, "is_polar": false, "nearest_neighbours_Å": {"Hf–Ir": 2.76, "Hf–Ni": 2.76, "Ni–In": 2.76}, "neighbours": {"Hf": "4 Ni at 2.76 Å, 4 Ir at 2.76 Å and 6 In at 3.19 Å", "Ni": "4 Hf at 2.76 Å, 4 In at 2.76 Å and 6 Ir at 3.19 Å", "Ir": "4 Hf at 2.76 Å, 4 In at 2.76 Å and 6 Ni at 3.19 Å", "In": "4 Ni at 2.76 Å, 4 Ir at 2.76 Å and 6 Hf at 3.19 Å"}, "lowest_mixture_of_other_formulas": [{"formula": "HfIr", "space_group": "Cmcm", "share_of_atoms": 0.5, "formation_energy_eV_per_atom": -1.053, "structure_is_by_analogy": true}, {"formula": "NiIn", "space_group": "P6/mmm", "share_of_atoms": 0.5, "formation_energy_eV_per_atom": -0.222, "structure_is_from": "the Materials Project"}], "energy_above_that_mixture_meV_per_atom": 57}, "structure": {"cell": {"a": 6.383}, "sites": [["Hf", "4a", 0, 0, 0], ["Ni", "4c", 0.25, 0.25, 0.25], ["Ir", "4d", 0.75, 0.75, 0.75], ["In", "4b", 0.5, 0.5, 0.5]], "relaxed_in": "r²SCAN", "before_relaxation": {"source": "a calculated one from the Alexandria database", "space_group": "F-43m", "cell": {"a": 6.432}, "sites": [["Hf", "4a", 0, 0, 0], ["Ni", "4c", 0.25, 0.25, 0.25], ["Ir", "4d", 0.75, 0.75, 0.75], ["In", "4b", 0.5, 0.5, 0.5]]}}, "notes_on_the_results": {"notes": ["Only some starts reach its moments, and DFT often gives such a metal moments that the real one lacks, so this one's may not be real."]}, "run_times": {"relaxation_and_ground_state": ["The learned potential PET-OMat, first guess at the structure, which DFT may not use (4 atoms): 11 s on 4 vCPUs (AMD EPYC).", "r²SCAN single point, 8 runs: from 5 s (4 atoms, 5×5×5 k-mesh, spin-polarised) to 24 s (8 atoms, 256 k-points, spin-polarised, light settings) on 4 vCPUs (AMD EPYC), summing to 87 s.", "r²SCAN single point (8 atoms, 864 k-points, spin-polarised): 15 s on 16 vCPUs (AMD EPYC).", "r²SCAN relaxation, 5 runs (4 atoms): from 11 s (8×8×8 k-mesh, spin-polarised, 2 steps) to 20 s (15×15×15 k-mesh, 4 steps) on 4 vCPUs (AMD EPYC), summing to 71 s.", "r²SCAN single point with band energies, 4 runs (8 atoms, 864 k-points, spin-polarised): from 18 s (bands at 26 k-points) to 65 s (bands at 663 k-points) on 16 vCPUs (AMD EPYC), summing to 2.2 min.", "r²SCAN single point with density of states (8 atoms, 196 k-points, 1,568-point k-mesh for the density of states, spin-polarised): 20 s on 16 vCPUs (AMD EPYC).", "r²SCAN+SOC single point with density of states (8 atoms, 196 k-points, 1,568-point k-mesh for the density of states): 78 s on 16 vCPUs (AMD EPYC).", "Together these used 77 vCPU-minutes."]}}